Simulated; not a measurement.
{"material": "Fm-3m VN(100) on P6₃/mcm Ti₅Si₃(10-10)", "family": "joints between two conductors", "design": {"substrate": "Ti5Si3", "film": "VN", "fit": 1}, "method": "One abrupt interface between two stoichiometric slabs in vacuum, at 0 K, with the film strained to the substrate. Indices are on the axes of each space group's standard setting. Each crystal was relaxed beforehand in r²SCAN+rVV10 in VASP. The learned potential PET-MAD ranked its faces and endings, and with D3 chose the arrangement, and but for magnetic metals and some other magnets set the film's thinning and inner displacements and each slab's far face, which DFT holds as they are. r²SCAN+rVV10 in our DFT code (PAW, 480 eV, dipole correction) relaxed up to 6 Å on each side of the interface, and the same atoms of each slab alone, for up to three pairs of endings. The values are those of the pair with the highest work of separation less the cost of its two cuts, which is the potential's less what the bare slabs gain in DFT.", "check_against_measurements": {"summary": "The works were compared with published values for 30 pairs. The 6 pairs of solid elements, whose values rest on estimated surface energies, were 0.27 J/m² off (root mean square), but the 24 of a metal on a carbide, nitride or boride, mostly measured as liquid drops and then raised by 28% (the median by which the solid metals' calculated surface energies exceed their liquids' measured surface tensions), were 1.3 J/m² too high on average, and their differences hardly beat predicting none (1.15 against 1.26 J/m²). The work functions of 41 faces, nearly all of elements, were 0.31 eV off, and 0.11 eV too low on average. Works between other compounds, and the distance, are unchecked. About a fifth of the library was added after this comparison: most of its magnets, ordered alloys and semimetals, every crystal of over 24 atoms, and those with Pr, Nd or a noble gas.", "properties": {"work of separation": {"bar": "missed, with an error in a change of 1.18 J/m², against a bar of 0.45 and 1.44 for predicting no change", "least_change_taken_as_resolved": "1.45 J/m²"}, "contact potential": {"bar": "missed, with an error in a change of 0.41 eV, against a bar of 0.30 and 0.82 for predicting no change", "least_change_taken_as_resolved": "0.45 eV"}}}, "warnings": ["VN is taken to have no magnetic order, and so has no spin here, whether or not r²SCAN would give it a moment.", "Nothing tests how far the two crystals would react in time, or whether this interface could be grown. Other faces, endings or oxygen contents can give very different values."], "substrate": {"formula": "Ti5Si3", "space_group": "P6_3/mcm", "lattice_lengths_A": [7.44, 7.44, 5.104], "face": "(10-10)", "cells_in_the_ending": 1, "outer_planes_before_relaxing": "Ti₂, Ti₂ at 0.5 Å, Si₂ at 0.9 Å, Si₂ at 2.3 Å", "on_the_relaxed_bare_face": "each element's outermost atom lies at a depth of 0.0 Å for Ti and 0.5 Å for Si", "bare_work_function_eV": 3.68}, "film": {"formula": "VN", "space_group": "Fm-3m", "lattice_lengths_A": [4.099, 4.099, 4.099], "face": "(100)", "cells_in_the_ending": 1, "outer_planes_before_relaxing": "VN, VN at 2.0 Å", "on_the_relaxed_bare_face": "each element's outermost atom lies at a depth of 0.0 Å for N and 0.3 Å for V", "note": "The lattice lengths are the unstrained crystal's, and the bare levels the strained film's.", "bare_work_function_eV": 3.66}, "fit": "9 cells of VN(100) on 2 of Ti₅Si₃(10-10), with [02-1] along [1-213], in 75.9 Å² and 172 atoms; the film is strained by +4.0% and −3.5% in the plane and +0.0% along its normal", "values": {"work_of_separation_J_per_m2": 3.76, "shortest_distance_across_A": 1.94, "contact_potential_eV": -0.02}, "standard_errors": {}, "definitions": {"work_of_separation_J_per_m2": "The energy to part the interface into two relaxed slabs, with the film still strained.", "shortest_distance_across_A": "The shortest distance between an atom of the substrate and one of the film.", "contact_potential_eV": "The film's work function less the substrate's, on the bare faces that join."}, "search": ["the learned potential PET-MAD, with D3's dispersion, relaxed 30 placings of 3 pairs of endings, and has a work of separation of 3.97 J/m² for this one", "Ti₅Si₃ ends, before relaxing and in one cell of its face, in Ti₂, Ti₂ at 0.5 Å, Si₂ at 0.9 Å, Si₂ at 2.3 Å", "VN ends, before relaxing and in one cell of its face, in VN, VN at 2.0 Å"], "other_endings": ["in the same DFT with Ti₅Si₃ ending in Ti₂Si₂, Ti₂ at 1.6 Å, Ti₂ at 2.1 Å, Si₂ at 2.5 Å, which ranks 1.35 J/m² behind: contact potential −0.32 eV and work of separation 2.40 J/m², with a bare work function of 3.98 eV for Ti₅Si₃ and N–Si nearest across (its joined cell's furthest atom, of Ti, moved 0.77 Å; less sure, for the start of a reaction or of mixing)", "in the same DFT with Ti₅Si₃ ending in Si₂, Ti₂ at 0.4 Å, Ti₂ at 0.9 Å, Ti₂Si₂ at 2.5 Å, which ranks 1.50 J/m² behind: contact potential −0.99 eV and work of separation 2.23 J/m², with a bare work function of 4.65 eV for Ti₅Si₃ and N–Si nearest across (its joined cell's furthest atom, of N, moved 1.24 Å; less sure, for a rearranged joined cell and the start of a reaction or of mixing)"], "bonding": "shortest distance across 1.94 Å (N–Ti, the film's atom first); contacts within 1.17 times their covalent radii and 0.7 Å of both atoms' shortest: N–Ti 15.8 per nm² at 1.94–2.57 Å, V–Ti 10.5 per nm² at 2.52–3.03 Å, V–Si 5.3 per nm² at 2.87–2.95 Å", "structure": {"cell_A": [[5.104, 7.44, 0.0], [-5.104, 7.44, 0.0], [0.0, 0.0, 38.4]], "symbols": "Ti Ti Si Si Ti Ti Ti Ti Si Si Si Si Ti Ti Ti Ti Ti Ti Si Si Ti Ti Ti Ti Si Si Si Si Ti Ti Ti Ti Ti Ti Si Si Ti Ti Ti Ti Si Si Si Si Ti Ti Ti Ti Ti Ti Si Si Ti Ti Ti Ti Si Si Si Si Ti Ti Ti Ti V N V N V N V N V N V N V N V N V N V N V N V N V N V N V N V N V N V N V N V N V N V N V N V N V N V N V N V N V N V N V N V N V N V N V N V N V N V N V N V N V N V N V N V N V N V N V N V N V N V N V N V N V N V N", "substrate_atoms": 64, "positions_from_the_learned_potential_A": [[-1.28, 9.36, 7.65], [1.28, 5.53, 7.65], [-1.27, 11.97, 7.55], [1.26, 2.92, 7.54], [3.83, 6.5, 9.13], [-3.83, 8.38, 9.13], [-0.0, 3.72, 9.7], [2.55, 3.72, 9.69], [1.28, 5.99, 10.08], [-1.28, 8.89, 10.08], [-1.28, 12.62, 11.45], [1.28, 2.25, 11.45], [-0.0, 7.44, 11.85], [2.55, 7.44, 11.85], [1.28, 4.65, 12.36], [-1.28, 10.23, 12.36], [-1.27, 13.01, 13.98], [1.27, 1.87, 13.98], [-1.27, 8.26, 13.95], [1.29, 6.64, 13.96], [-1.27, 10.26, 15.55], [1.27, 4.66, 15.54], [0.01, 0.02, 16.05], [-2.55, 7.44, 16.04], [1.28, 2.33, 16.49], [-1.25, 12.62, 16.5], [-1.26, 8.88, 17.79], [1.17, 5.95, 17.8], [-0.0, 3.72, 18.47], [-2.46, 11.29, 18.39], [-3.71, 8.45, 18.63], [3.85, 6.56, 18.72], [-1.28, 1.92, 7.65], [1.28, 12.97, 7.65], [-1.27, 4.53, 7.55], [1.26, 10.36, 7.54], [-1.27, 6.5, 9.13], [1.27, 8.38, 9.13], [-0.0, 11.16, 9.7], [-2.55, 3.72, 9.69], [-3.83, 5.99, 10.08], [3.83, 8.89, 10.08], [-1.28, 5.18, 11.45], [1.28, 9.69, 11.45], [5.1, 7.44, 11.85], [-2.55, 7.44, 11.85], [1.28, 12.09, 12.36], [-1.28, 2.79, 12.36], [-1.28, 5.57, 13.98], [1.27, 9.32, 13.99], [3.81, 8.24, 13.96], [-3.83, 6.62, 13.95], [-1.28, 2.78, 15.54], [1.27, 12.06, 15.55], [-0.01, 7.42, 16.05], [2.55, 7.44, 16.13], [1.25, 9.71, 16.5], [-1.29, 5.11, 16.49], [3.93, 8.92, 17.81], [-3.84, 6.01, 17.79], [0.0, 11.17, 18.38], [2.46, 11.02, 18.41], [1.24, 8.31, 18.71], [-1.39, 6.45, 18.63], [-1.19, 10.52, 30.62], [-0.91, 12.59, 30.86], [1.92, 3.49, 28.82], [-1.19, 10.52, 28.71], [-1.2, 10.52, 26.68], [1.92, 3.49, 26.68], [1.94, 3.2, 24.77], [-1.14, 10.32, 24.61], [-1.19, 10.33, 22.51], [1.97, 3.3, 22.69], [1.88, 3.15, 20.7], [-1.19, 10.46, 20.26], [1.07, 12.17, 30.62], [-3.74, 6.8, 30.86], [-0.91, 12.58, 28.82], [1.07, 12.17, 28.71], [1.07, 12.17, 26.68], [-0.91, 12.58, 26.68], [-0.81, 12.32, 24.75], [1.15, 12.03, 24.6], [1.19, 12.06, 22.48], [-0.84, 12.41, 22.69], [-0.81, 12.3, 20.77], [1.19, 11.86, 20.29], [-1.76, 6.39, 30.62], [-1.47, 8.45, 30.86], [-3.75, 6.79, 28.82], [-1.76, 6.38, 28.71], [-1.76, 6.38, 26.68], [-3.75, 6.8, 26.68], [-3.6, 6.61, 24.73], [-1.67, 6.17, 24.62], [-1.78, 6.15, 22.52], [-3.7, 6.66, 22.59], [-3.77, 6.38, 20.56], [-1.65, 6.3, 20.57], [0.51, 8.04, 30.62], [0.79, 10.11, 30.86], [-1.48, 8.45, 28.82], [0.51, 8.04, 28.71], [0.51, 8.04, 26.68], [-1.48, 8.45, 26.68], [-1.47, 8.17, 24.75], [0.55, 7.91, 24.65], [0.6, 7.96, 22.58], [-1.41, 8.26, 22.6], [-1.36, 8.49, 20.57], [0.6, 7.9, 20.59], [2.78, 9.69, 30.62], [-2.04, 4.32, 30.86], [0.79, 10.1, 28.82], [2.77, 9.69, 28.71], [2.77, 9.69, 26.68], [0.79, 10.1, 26.68], [0.93, 9.96, 24.74], [2.86, 9.46, 24.62], [2.81, 9.44, 22.53], [0.84, 9.98, 22.69], [0.78, 9.97, 20.75], [2.69, 9.56, 20.39], [-0.06, 3.91, 30.62], [0.23, 5.97, 30.86], [-2.05, 4.31, 28.82], [-0.06, 3.9, 28.71], [-0.06, 3.9, 26.68], [-2.05, 4.32, 26.68], [-2.03, 4.02, 24.76], [-0.01, 3.76, 24.63], [0.05, 3.85, 22.54], [-1.97, 4.1, 22.66], [-1.87, 4.35, 20.7], [-0.01, 3.72, 20.51], [2.21, 5.56, 30.62], [2.5, 7.63, 30.86], [0.22, 5.97, 28.82], [2.21, 5.56, 28.71], [2.21, 5.56, 26.68], [0.22, 5.97, 26.68], [0.37, 5.83, 24.71], [2.29, 5.3, 24.62], [2.22, 5.3, 22.53], [0.28, 5.86, 22.59], [0.55, 5.77, 20.55], [2.41, 5.33, 20.41], [4.48, 7.21, 30.62], [-0.34, 1.84, 30.86], [2.49, 7.62, 28.82], [4.48, 7.21, 28.71], [4.47, 7.21, 26.68], [2.49, 7.62, 26.68], [2.5, 7.3, 24.77], [4.54, 7.04, 24.66], [4.56, 7.16, 22.6], [2.56, 7.39, 22.75], [2.56, 7.5, 20.85], [4.5, 6.97, 20.62], [-3.46, 8.87, 30.62], [1.93, 3.49, 30.86], [-0.35, 1.83, 28.82], [-3.46, 8.86, 28.71], [-3.46, 8.86, 26.68], [-0.35, 1.84, 26.68], [-0.23, 1.67, 24.72], [-3.4, 8.65, 24.61], [-3.34, 8.74, 22.48], [-0.29, 1.7, 22.59], [-0.55, 1.61, 20.55], [-3.46, 8.6, 20.55]], "relaxed_positions_A": [[-1.28, 9.36, 7.65], [1.28, 5.53, 7.65], [-1.27, 11.97, 7.55], [1.26, 2.92, 7.54], [3.83, 6.5, 9.13], [-3.83, 8.38, 9.13], [-0.0, 3.72, 9.7], [2.55, 3.72, 9.69], [1.28, 5.99, 10.08], [-1.28, 8.89, 10.08], [-1.28, 12.62, 11.45], [1.28, 2.25, 11.45], [-0.0, 7.44, 11.85], [2.55, 7.44, 11.85], [1.28, 4.65, 12.36], [-1.28, 10.23, 12.36], [-1.27, 13.0, 14.0], [1.26, 1.88, 14.0], [-1.29, 8.26, 13.97], [1.31, 6.64, 13.97], [-1.28, 10.25, 15.56], [1.28, 4.64, 15.54], [0.0, 0.02, 16.1], [-2.55, 7.44, 16.1], [1.26, 2.33, 16.53], [-1.22, 12.61, 16.53], [-1.24, 8.88, 17.82], [1.15, 5.93, 17.83], [-0.01, 3.73, 18.6], [-2.46, 11.28, 18.45], [-3.7, 8.45, 18.71], [3.84, 6.55, 18.78], [-1.28, 1.92, 7.65], [1.28, 12.97, 7.65], [-1.27, 4.53, 7.55], [1.26, 10.36, 7.54], [-1.27, 6.5, 9.13], [1.27, 8.38, 9.13], [-0.0, 11.16, 9.7], [-2.55, 3.72, 9.69], [-3.83, 5.99, 10.08], [3.83, 8.89, 10.08], [-1.28, 5.18, 11.45], [1.28, 9.69, 11.45], [5.1, 7.44, 11.85], [-2.55, 7.44, 11.85], [1.28, 12.09, 12.36], [-1.28, 2.79, 12.36], [-1.26, 5.56, 14.0], [1.27, 9.32, 13.99], [3.8, 8.24, 13.98], [-3.82, 6.63, 13.98], [-1.28, 2.79, 15.56], [1.29, 12.07, 15.57], [-0.01, 7.42, 16.07], [2.55, 7.44, 16.17], [1.24, 9.72, 16.53], [-1.25, 5.11, 16.53], [3.93, 8.94, 17.87], [-3.85, 5.99, 17.83], [-0.0, 11.16, 18.41], [2.46, 11.02, 18.52], [1.21, 8.3, 18.74], [-1.38, 6.46, 18.68], [-1.1, 10.43, 30.71], [-0.81, 12.5, 30.95], [2.02, 3.4, 28.91], [-1.1, 10.43, 28.81], [-1.1, 10.43, 26.78], [2.02, 3.4, 26.78], [1.87, 3.21, 24.83], [-1.12, 10.38, 24.71], [-1.15, 10.42, 22.58], [2.01, 3.29, 22.75], [1.92, 3.24, 20.79], [-1.21, 10.52, 20.26], [1.17, 12.08, 30.71], [-3.65, 6.71, 30.95], [-0.82, 12.49, 28.91], [1.17, 12.08, 28.81], [1.17, 12.08, 26.78], [-0.82, 12.5, 26.78], [-0.78, 12.36, 24.82], [1.17, 12.14, 24.69], [1.19, 12.09, 22.53], [-0.82, 12.47, 22.76], [-0.79, 12.32, 20.82], [1.21, 11.88, 20.35], [-1.67, 6.3, 30.71], [-1.38, 8.37, 30.95], [-3.65, 6.71, 28.91], [-1.67, 6.29, 28.81], [-1.67, 6.3, 26.78], [-3.65, 6.71, 26.78], [-3.54, 6.75, 24.83], [-1.6, 6.24, 24.72], [-1.69, 6.33, 22.61], [-3.63, 6.66, 22.7], [-3.63, 6.41, 20.7], [-1.57, 6.39, 20.62], [0.6, 7.95, 30.71], [0.89, 10.02, 30.95], [-1.38, 8.36, 28.91], [0.6, 7.95, 28.81], [0.6, 7.95, 26.78], [-1.38, 8.36, 26.78], [-1.4, 8.25, 24.82], [0.6, 8.02, 24.73], [0.72, 8.08, 22.65], [-1.36, 8.36, 22.66], [-1.3, 8.53, 20.66], [0.69, 7.94, 20.64], [2.87, 9.6, 30.71], [-1.95, 4.23, 30.95], [0.88, 10.01, 28.91], [2.87, 9.6, 28.81], [2.87, 9.6, 26.78], [0.88, 10.02, 26.78], [0.95, 10.13, 24.83], [2.88, 9.54, 24.73], [2.76, 9.53, 22.66], [0.84, 10.1, 22.76], [0.75, 10.01, 20.8], [2.75, 9.72, 20.54], [0.04, 3.82, 30.71], [0.32, 5.89, 30.95], [-1.95, 4.23, 28.91], [0.03, 3.81, 28.81], [0.03, 3.82, 26.78], [-1.95, 4.23, 26.78], [-2.05, 4.14, 24.81], [-0.01, 3.86, 24.73], [0.13, 3.94, 22.66], [-1.94, 4.22, 22.73], [-1.88, 4.38, 20.79], [0.02, 3.76, 20.62], [2.3, 5.47, 30.71], [2.59, 7.54, 30.95], [0.32, 5.88, 28.91], [2.3, 5.47, 28.81], [2.3, 5.47, 26.78], [0.32, 5.88, 26.78], [0.47, 5.97, 24.8], [2.34, 5.32, 24.72], [2.23, 5.31, 22.61], [0.31, 5.97, 22.7], [0.49, 5.82, 20.7], [2.41, 5.37, 20.5], [4.57, 7.12, 30.71], [-0.24, 1.75, 30.95], [2.58, 7.53, 28.91], [4.57, 7.12, 28.81], [4.57, 7.12, 26.78], [2.59, 7.54, 26.78], [2.5, 7.34, 24.81], [4.58, 7.09, 24.75], [4.66, 7.16, 22.65], [2.63, 7.43, 22.79], [2.7, 7.68, 20.89], [4.59, 6.97, 20.64], [-3.37, 8.78, 30.71], [2.02, 3.41, 30.95], [-0.25, 1.75, 28.91], [-3.37, 8.77, 28.81], [-3.37, 8.78, 26.78], [-0.25, 1.75, 26.78], [-0.21, 1.8, 24.79], [-3.37, 8.7, 24.7], [-3.4, 8.68, 22.56], [-0.28, 1.76, 22.71], [-0.47, 1.61, 20.74], [-3.44, 8.63, 20.62]], "largest_force_eV_per_A": 0.077}, "run_times": ["structure search with the learned potential PET-MAD and D3 (172 atoms): 370 s on 16 vCPUs (Intel Xeon).", "r²SCAN+rVV10 relaxation of a slab in our DFT code, 8 runs (64 to 172 atoms): 30 to 2,170 s each on 16 vCPUs (AMD EPYC, Intel Xeon).", "r²SCAN+rVV10 single point of a slab in our DFT code, 7 runs (64 to 172 atoms): 26 to 409 s each on 16 vCPUs (AMD EPYC, Intel Xeon)."]}